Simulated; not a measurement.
{"formula": "BaZnSiO4", "space_group": "P6_3", "property": "vacancy", "of": {"defect": "Ba vacancy", "site": ["Ba", "2b", "1/3", "2/3", 0.0291], "charge": 0}, "method": {"name": "r²SCAN supercell, relaxed in a fixed cell", "program": "dft", "known_error": "In 25 pure metals the vacancy's energy was 0.3 eV from the measured one on average and up to 1.1 eV off, and five vacancies other than O's in compounds with a gap were 0.2 to 1.1 eV too low; no alloy or metallic compound was checked, and of magnetic compounds only two oxides, whose O vacancies were 0.3 and 0.9 eV too high."}, "notes": ["It is in a supercell of 126 atoms that repeats every 12.6 Å.", "In the compound the chemical potential of Ba is at most its element's, and wherever it is lower, the vacancy costs less by as much.", "Only the neutral defect was calculated, though in a crystal with a gap a charged one may cost less.", "An element's sites are numbered in the order in which the structure lists them.", "The remaining notes are on the crystal's structure and ground state.", "The gap in r²SCAN is typically 20 to 30% too narrow, by our tests."], "caution": "Some of these results are doubtful; see the notes after them.", "values": {"formation_energy_with_its_atom_put_in_its_element_eV": 10.11, "the_same_with_no_atom_moved_eV": 11.24, "element_as": "bcc Ba (space group Im-3m)", "change_of_net_moment_muB": 2.0}, "structure": {"cell": {"a": 9.097, "c": 8.727}, "sites": [["Ba", "2a", 0, 0, 0], ["Ba", "2b", "1/3", "2/3", 0.0291], ["Ba", "2b", "1/3", "2/3", 0.5301], ["Zn", "6c", 0.0107, 0.3299, 0.2171], ["Si", "6c", 0.0119, 0.3399, 0.8185], ["O", "6c", 0.0657, 0.3486, 0.9979], ["O", "6c", 0.0882, 0.2344, 0.7297], ["O", "6c", 0.0957, 0.5349, 0.757], ["O", "6c", 0.1945, 0.7616, 0.3009]], "relaxed_in": "r²SCAN", "starting_structure": "a calculated one from the Materials Project"}, "ground_state": {"method": "r²SCAN", "program": "dft", "energy_above_hull_meV_per_atom": 10, "magnetic_order": "none"}, "notes_on_the_results": {"notes": ["Of the sites that DFT relaxed, the cheapest is Ba2.", "Relaxing moves the nearest atoms: 9 O by between 0.10 Å inwards and 0.43 Å outwards. The distances that shorten by 0.4 Å or more, to under 3.6 Å, are 3 Ba–O from 3.57 to 3.01 Å and 3 Ba–O from 3.92 to 3.52 Å.", "The crystal's gap in r²SCAN is 4.29 eV, and the vacancy leaves 2.0 empty states about 0.2 eV above the valence band. Its filled levels lie up to about 0.2 eV above the valence band.", "Many real oxides, nitrides and halides trap a hole on one or two anions beside a cation's vacancy, and a functional without exact exchange tends to spread it. So such a vacancy's empty levels may lie much deeper in the gap, and nothing here shows that it is a shallow acceptor.", "A learned potential (PET-OMat) gave DFT its first guesses, and found no other low minimum by pushing the atoms around this vacancy. From the undistorted crystal, DFT reached the same energy. Ten further starting structures for DFT had a new bond between two of the vacancy's anions. Those gave no clearly lower form. Also relaxed: Ba1 from its first guess, 0.08 eV higher (its largest move is O's 1.11 Å and its shortest new contact is Ba–O at 2.78 Å); Ba1 from a starting structure with bonded anions, 0.21 eV higher (its largest move is O's 1.70 Å and its shortest new contact is O–O at 1.49 Å); Ba1 from the undistorted crystal, 0.35 eV higher (its largest move is O's 0.77 Å and its shortest new contact is Ba–O at 2.96 Å); Ba3 from its first guess, 0.47 eV higher; Ba2 from a starting structure with bonded anions, 0.60 eV higher; Ba2 from a starting structure with bonded anions, 1.30 eV higher; Ba2 from a starting structure with bonded anions, 1.75 eV higher; Ba2 from a starting structure with bonded anions, 1.90 eV higher; Ba1 from a starting structure with bonded anions, 2.13 eV higher; Ba1 from a starting structure with bonded anions, 2.25 eV higher; Ba3 from a starting structure with bonded anions, 2.35 eV higher; Ba3 from a starting structure with bonded anions, 2.42 eV higher."]}, "run_times": {"this_property": ["The learned potential PET-OMat, relaxations of a supercell with a vacancy (125 atoms, 3 defect positions): 11 min on 16 vCPUs (AMD EPYC).", "r²SCAN relaxation in a fixed cell, 26 runs (4 k-points): from 32 s (125 atoms, 6 steps) to 5.9 min (125 atoms, 19 steps) on 16 vCPUs, summing to 60 min.", "r²SCAN single point, 55 runs (125 atoms, spin-polarised): from 36 s to 4.0 min (both of those: 4 k-points) on 16 vCPUs, summing to 91 min.", "r²SCAN single point, 2 runs (42 atoms): 28 s (12 k-points) and 46 s (3×3×3 k-mesh) on 4 vCPUs (Intel Xeon).", "Together these used 43 vCPU-hours.", "Its runs, timed or not, include those on the perfect crystal, but not any shared ones behind its element's energy."]}}